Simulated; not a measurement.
{"formula": "Rb2IF5", "space_group": "P-1", "property": "band gap", "method": {"name": "HSE06, without phonons or spin–orbit coupling, but for the values that name the coupling", "program": "dft"}, "notes": ["HSE06's band edges were sought on its k-mesh, at points where the ground state's bands lie at or near their edges, and where its own levels pointed to a narrower gap. So a place that symmetry doesn't fix is usually taken from those bands, and is only rough.", "The change that spin–orbit coupling makes to the gap is from HSE06 made self-consistent with it.", "Coordinates of k are in the reciprocal axes of the conventional cell."], "values": {"band_gap_eV": 4.71, "gap_type": "indirect", "valence_top_at": "Γ", "conduction_bottom_at": "near k = (0.33, 0.12, 0.29)", "least_direct_gap_eV": 4.77, "least_direct_gap_at": "zone-boundary point k = (0, 0.5, −0.5)", "band_gap_with_spin_orbit_eV": 4.69, "least_direct_gap_with_spin_orbit_eV": 4.73}, "structure": {"cell": {"a": 4.013, "b": 6.881, "c": 6.907, "alpha": 108.09, "beta": 92.04, "gamma": 101.15}, "sites": [["Rb", "2i", 0.4485, 0.3243, 0.6463], ["I", "1a", 0, 0, 0], ["F", "1g", 0, 0.5, 0.5], ["F", "2i", 0.1836, 0.9789, 0.2717], ["F", "2i", 0.3168, 0.2821, 0.0446]], "relaxed_in": "r²SCAN", "starting_structure": "a calculated one from the Alexandria database"}, "ground_state": {"method": "r²SCAN", "program": "dft", "energy_above_hull_meV_per_atom": 67, "band_gap_eV": 3.64, "band_gap_with_spin_orbit_eV": 3.6, "magnetic_order": "none"}, "notes_on_the_results": {"on_the_method": {"known_error": "In our tests on ten ionic halides to which it gave 4 to 6 eV, HSE06 was 1.1 to 2.6 eV narrower than the measured band gap."}}, "run_times": {"this_property": ["HSE06 single point with band energies, 2 runs (8 atoms): 10 s (24 k-points, bands at 2 k-points) and 18 s (40 k-points, bands at 6 k-points) on 16 vCPUs (Intel Xeon).", "HSE06+SOC single point with band energies (8 atoms, 24 k-points, bands at 2 k-points): 57 s on 16 vCPUs (Intel Xeon).", "Together these used 23 vCPU-minutes."]}}